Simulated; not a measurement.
{"material": "amorphous C₄₄Si₃₆H₂₀ at 2.317 g/cm³", "family": "covalent amorphous films", "design": {"base": "C", "second": "Si", "second_percent": 36, "third": "H", "third_percent": 20, "fourth": null, "fourth_percent": 0, "packing": 94}, "nominal_atomic_percent": {"C": 44.0, "H": 20.0, "Si": 36.0}, "method": "One cell of this glass, which learned potentials quenched from the melt and DFT then relaxed. One cell's values scatter about the glass's. Springs hindered gas molecules from forming while it was hot, and where there is Si they also hinder any O from bonding to C or H. The density is an input. So fast a quench leaves far more dangling bonds than a real film has, and the composition may really crystallise or unmix. VASP then calculated the cells in r²SCAN+rVV10 at one k-point, without spin. A cell counts as relaxed if no force is over 0.15 eV/Å. A learned potential proposes how the ions follow a strain or a field, and directions in which it slides are pinned. That can leave one cell's modulus a fifth too high. The moduli are Voigt's averages, an upper bound. Neighbours are counted within 0.4 Å of the sum of their covalent radii but not across four-membered rings, and their means are over the atoms other than hydrogen. The mean bond length averages each kind of bond's median, and leaves out bonds to hydrogen. The formation energy is from the elements' crystals and molecules, whose runs had their own cutoff and k-meshes, with no correction. The electrons' responses are plain r²SCAN's. The spectrum is of independent electrons on a finer mesh, with the empty bands raised by HSE06's shift. The index is at 633 nm, from ε∞ in a finite field, with that spectrum's dispersion. A defect's absorption can pull a cell's index below √ε∞.", "check_against_measurements": {"summary": "Against measurements on deposited films, at their measured densities, this method's mean error, and its root-mean-square error in a change, were: Young's modulus 15% high and 31% (9 cases, and 4 with no value); index 31% high and 76% (10 cases, and 7 with no value); dielectric constant κ 4% low and 23% (13 cases, and 1 with no value). Over amorphous materials of all sorts, they were 1% high and 2% for 50 bond lengths, and 1% high and 13% for 53 coordination numbers. The index did no better than predicting no change. No formation energy or thermal conductivity was compared.", "properties": {"Young's modulus": {"bar": "missed, with an error in a change of 31%, against a bar of 22% and 143% for predicting no change", "least_change_taken_as_resolved": "37%"}, "dielectric constant κ": {"bar": "missed, with an error in a change of 23%, against a bar of 15% and 40% for predicting no change", "least_change_taken_as_resolved": "27%"}, "mean bond length": {"bar": "missed, with an error in a change of 2.7% among films, against a bar of 2% and 22% for predicting no change", "least_change_taken_as_resolved": "4%"}, "mean coordination number": {"bar": "missed, with an error in a change of 13% (15% among films), against a bar of 10% and 69% for predicting no change", "least_change_taken_as_resolved": "17%"}}, "failed": {"refractive index": "an error in a change of 76%, against a bar of 3.5% and 18% for predicting no change"}}, "atoms_in_the_cell": {"C": 52, "H": 24, "Si": 43}, "density_g_per_cm3": 2.317, "youngs_modulus_gpa": 185.926, "mean_coordination": 3.895, "mean_bond_length_angstrom": 1.901, "formation_energy_ev_per_atom": 0.091, "pressure_gpa": -6.541, "bulk_modulus_gpa": 87.741, "shear_modulus_gpa": 81.061, "electronic_dielectric_constant": 5.651, "hse06_gap_between_levels_at_gamma_ev": 2.193, "failures": [], "structure_from_the_learned_potential": {"cubic_cell_side_angstrom": 10.998, "positions_angstrom": {"C": [[7.727, 1.62, 5.711], [0.535, 5.354, 8.783], [6.033, 10.325, 9.843], [2.749, 6.754, 3.699], [3.757, 5.247, 1.486], [3.63, 8.518, 8.368], [5.986, 7.485, 6.566], [2.422, 3.811, 4.058], [1.757, 7.691, 0.035], [4.141, 3.056, 8.898], [8.918, 8.514, 2.797], [8.659, 6.693, 8.132], [6.376, 4.599, 10.261], [3.25, 9.351, 2.221], [5.57, 10.745, 6.895], [7.749, 4.374, 10.972], [0.903, 9.196, 4.6], [4.313, 2.488, 6.163], [7.32, 1.986, 8.592], [5.608, 2.814, 1.343], [2.052, 2.294, 1.469], [6.244, 10.115, 1.976], [4.805, 7.861, 0.235], [5.625, 7.405, 3.22], [3.677, 3.529, 10.065], [0.121, 9.234, 8.784], [3.368, 5.576, 6.531], [2.596, 0.288, 9.519], [9.494, 3.807, 7.103], [7.079, 9.168, 4.726], [10.609, 1.629, 9.164], [5.389, 4.646, 4.135], [10.745, 0.645, 6.688], [3.77, 8.796, 5.587], [8.242, 1.273, 0.455], [1.461, 3.109, 6.871], [0.355, 10.479, 1.858], [5.08, 1.476, 3.929], [6.476, 4.382, 7.104], [1.736, 1.205, 4.397], [0.574, 5.672, 5.747], [3.288, 10.699, 2.483], [10.228, 3.266, 4.393], [2.602, 0.406, 8.057], [2.558, 10.113, 10.292], [8.995, 3.997, 10.104], [8.242, 5.927, 5.066], [8.877, 0.487, 3.284], [7.633, 3.275, 3.104], [9.749, 10.82, 4.364], [8.246, 9.96, 7.475], [5.22, 1.408, 0.919]], "H": [[2.603, 3.519, 10.261], [3.428, 5.971, 9.903], [0.866, 7.069, 0.13], [5.718, 7.309, 10.968], [8.996, 8.12, 1.781], [10.425, 2.064, 1.73], [10.407, 3.603, 3.359], [0.222, 2.07, 9.962], [1.052, 4.782, 1.868], [0.9, 4.799, 9.652], [10.069, 8.314, 6.396], [8.036, 6.88, 9.023], [7.492, 5.791, 2.548], [6.344, 5.602, 9.822], [2.929, 2.011, 0.893], [9.842, 4.072, 10.803], [7.98, 5.282, 0.541], [10.728, 9.327, 9.813], [4.428, 1.344, 0.176], [2.068, 6.637, 2.848], [1.25, 2.381, 0.734], [2.585, 1.246, 10.04], [0.425, 6.759, 5.836], [0.641, 6.409, 9.04]], "Si": [[6.746, 0.114, 8.383], [1.718, 0.746, 2.557], [4.861, 4.181, 0.362], [4.974, 0.406, 2.464], [3.408, 2.174, 4.564], [10.55, 9.424, 3.397], [5.433, 8.239, 4.844], [7.68, 10.002, 3.148], [2.306, 4.042, 2.194], [3.081, 2.239, 7.524], [3.35, 6.655, 0.221], [6.806, 9.301, 6.52], [1.537, 4.953, 7.222], [2.28, 5.479, 4.914], [9.887, 4.794, 5.486], [1.027, 2.849, 4.908], [4.121, 7.35, 6.924], [7.815, 2.956, 7.01], [2.488, 8.504, 4.316], [6.025, 3.466, 8.763], [1.928, 8.638, 9.351], [0.539, 10.957, 5.107], [4.634, 9.178, 9.889], [7.797, 7.565, 3.977], [5.763, 3.029, 3.198], [9.534, 8.513, 7.756], [7.492, 2.947, 1.237], [4.875, 4.32, 6.03], [6.571, 0.168, 0.385], [5.077, 8.631, 1.915], [10.812, 2.422, 7.431], [5.753, 1.225, 5.696], [4.446, 5.973, 3.119], [9.632, 5.03, 8.564], [1.821, 9.407, 0.925], [8.615, 2.15, 4.123], [7.311, 6.138, 6.774], [0.415, 0.078, 8.289], [8.807, 2.09, 9.782], [9.01, 0.137, 6.136], [9.744, 0.747, 1.628], [3.809, 10.008, 7.137], [7.258, 4.97, 3.771]]}}, "structure_relaxed_by_dft": {"cubic_cell_side_angstrom": 10.998, "positions_angstrom": {"C": [[7.753, 1.617, 5.711], [0.557, 5.344, 8.791], [5.994, 10.339, 9.833], [2.772, 6.779, 3.713], [3.747, 5.264, 1.496], [3.605, 8.498, 8.341], [6.007, 7.485, 6.542], [2.438, 3.803, 4.067], [1.74, 7.697, 0.008], [4.135, 3.078, 8.9], [8.943, 8.516, 2.784], [8.67, 6.678, 8.135], [6.363, 4.615, 10.272], [3.274, 9.37, 2.127], [5.612, 10.74, 6.867], [7.742, 4.401, 10.989], [0.893, 9.186, 4.615], [4.365, 2.501, 6.154], [7.294, 1.997, 8.593], [5.586, 2.819, 1.342], [2.058, 2.294, 1.476], [6.26, 10.127, 1.967], [4.788, 7.89, 0.204], [5.655, 7.416, 3.204], [3.654, 3.554, 10.064], [0.06, 9.174, 8.834], [3.393, 5.564, 6.525], [2.541, 0.291, 9.399], [9.515, 3.788, 7.112], [7.119, 9.177, 4.713], [10.513, 1.604, 9.213], [5.401, 4.666, 4.142], [10.761, 0.612, 6.741], [3.805, 8.811, 5.599], [8.218, 1.29, 0.47], [1.484, 3.077, 6.891], [0.342, 10.485, 1.859], [5.098, 1.472, 3.919], [6.499, 4.387, 7.107], [1.752, 1.191, 4.418], [0.594, 5.654, 5.758], [3.294, 10.696, 2.472], [10.242, 3.256, 4.394], [2.858, 0.428, 8.023], [2.622, 10.105, 10.262], [8.991, 4.014, 10.118], [8.273, 5.923, 5.07], [8.899, 0.506, 3.282], [7.632, 3.282, 3.104], [9.77, 10.833, 4.378], [8.251, 9.954, 7.501], [5.189, 1.41, 0.901]], "H": [[2.575, 3.535, 10.255], [3.428, 5.955, 9.913], [0.848, 7.07, 0.099], [5.687, 7.364, 10.845], [9.017, 8.132, 1.759], [10.444, 2.088, 1.658], [10.435, 3.59, 3.356], [0.113, 1.976, 10.056], [1.041, 4.785, 1.891], [0.927, 4.811, 9.677], [10.078, 8.308, 6.397], [8.048, 6.847, 9.036], [7.487, 5.801, 2.548], [6.314, 5.617, 9.82], [2.943, 1.998, 0.909], [9.85, 4.059, 10.814], [7.969, 5.313, 0.561], [10.687, 9.163, 9.88], [4.408, 1.361, 0.139], [2.081, 6.667, 2.864], [1.253, 2.388, 0.738], [2.308, 1.234, 9.907], [0.457, 6.745, 5.854], [0.656, 6.411, 9.025]], "Si": [[6.733, 0.119, 8.382], [1.719, 0.743, 2.563], [4.838, 4.193, 0.364], [4.972, 0.401, 2.454], [3.439, 2.173, 4.575], [10.539, 9.432, 3.394], [5.461, 8.251, 4.829], [7.699, 10.017, 3.128], [2.308, 4.044, 2.203], [3.14, 2.261, 7.509], [3.344, 6.673, 0.223], [6.828, 9.307, 6.508], [1.561, 4.936, 7.234], [2.302, 5.48, 4.918], [9.907, 4.781, 5.488], [1.042, 2.842, 4.914], [4.141, 7.339, 6.931], [7.826, 2.95, 7.015], [2.472, 8.466, 4.432], [6.018, 3.474, 8.77], [1.938, 8.637, 9.331], [0.544, 10.949, 5.134], [4.515, 9.252, 9.916], [7.82, 7.558, 3.963], [5.765, 3.04, 3.2], [9.506, 8.47, 7.759], [7.477, 2.956, 1.25], [4.907, 4.328, 6.027], [6.548, 0.178, 0.37], [5.101, 8.637, 1.883], [10.834, 2.403, 7.464], [5.785, 1.223, 5.686], [4.461, 5.992, 3.117], [9.647, 5.017, 8.568], [1.812, 9.434, 0.891], [8.632, 2.158, 4.119], [7.328, 6.134, 6.77], [0.101, 0.01, 8.41], [8.735, 2.119, 9.805], [9.004, 0.119, 6.131], [9.745, 0.766, 1.618], [3.869, 10.002, 7.132], [7.269, 4.972, 3.783]]}}, "run_times": ["melt and quenches on learned NEPs in LAMMPS, and an anneal on PET-MAD-S 1.6, 6 runs (113 to 120 atoms): 4,534 to 6,328 s each on 4 vCPUs (AMD EPYC).", "r²SCAN+rVV10 relaxation in VASP, 6 runs (113 to 120 atoms): 356 to 915 s each on 16 vCPUs (AMD EPYC, Intel Xeon).", "r²SCAN response to a field in VASP, with no result, 3 runs: 85 to 101 s each on 16 vCPUs (AMD EPYC, Intel Xeon).", "r²SCAN+rVV10 elastic constants in VASP, 6 runs (113 to 120 atoms): 791 to 1,585 s each on 16 vCPUs (AMD EPYC, Intel Xeon).", "HSE06 levels in VASP, 4 runs (119 to 120 atoms): 122 to 997 s each on 16 vCPUs (AMD EPYC).", "r²SCAN optical spectrum in VASP, 4 runs (119 to 120 atoms): 503 to 1,990 s each on 16 vCPUs (AMD EPYC, Intel Xeon).", "r²SCAN response to a field in VASP (119 atoms): 1,242 s on 16 vCPUs (AMD EPYC).", "r²SCAN+rVV10 force constants in VASP (119 atoms): 1,493 s on 16 vCPUs (AMD EPYC)."]}